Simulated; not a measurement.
{"formula": "Zr3Ru2IrGa3", "space_group": "P-62m", "property": "electric field gradients and quadrupole couplings", "method": {"name": "r²SCAN", "program": "dft", "known_error": "These runs use's own PAW data, which differ from the ground state's."}, "notes": ["The gradients are for atoms at rest. Vzz is the tensor's principal value of largest size. A coupling is the size of eQVzz/h, for the isotope's tabulated quadrupole moment Q (Stone, IAEA, INDC(NDS)-0833, 2021).", "Spin–orbit coupling is left out, which can move the gradients at and beside Ir. In our tests it moved some heavy elements' by next to nothing, and Bi's in Bi₂Se₃ by over half."], "caution": "Some of these results are doubtful; see the notes after them.", "values": {"sites": {"Zr": {"Vzz_1e21_V_per_m2": 1.96, "asymmetry": 0.04, "isotope": "91Zr", "quadrupole_coupling_size_MHz": 8.32, "highest_NQR_line_MHz": 2.5}, "Ru": {"Vzz_1e21_V_per_m2": 10.6, "asymmetry": 0.0, "isotope": "101Ru", "quadrupole_coupling_size_MHz": 118, "highest_NQR_line_MHz": 35.3}, "Ir": {"Vzz_1e21_V_per_m2": 35.3, "asymmetry": 0.0, "Vzz_axis": "along c", "isotope": "191Ir", "quadrupole_coupling_size_MHz": 697, "highest_NQR_line_MHz": 349}, "Ga": {"Vzz_1e21_V_per_m2": 3.44, "asymmetry": 0.38, "isotope": "69Ga", "quadrupole_coupling_size_MHz": 14.2, "highest_NQR_line_MHz": 7.29}}}, "structure": {"cell": {"a": 7.203, "c": 3.396}, "sites": [["Zr", "3f", 0.3989, 0, 0], ["Ru", "2d", "1/3", "2/3", 0.5], ["Ir", "1a", 0, 0, 0], ["Ga", "3g", 0.7316, 0, 0.5]], "relaxed_in": "r²SCAN", "starting_structure": "a calculated one from the Open Quantum Materials Database"}, "ground_state": {"method": "r²SCAN", "program": "dft", "energy_above_hull_meV_per_atom": 64, "magnetic_order": "none"}, "notes_on_the_results": {"notes": ["By Löwdin's projections in the DFT code, Ir's d orbitals hold 8.06 electrons, and dxy + dx²−y² − (dxz + dyz)/2 − dz² is +0.05, with z along the axis of Vzz. These counts move charge from anions to cations, so they compare only between sites with like neighbours, and to about 0.03 electron. A positive imbalance makes Vzz more positive, but uneven p orbitals, which aren't counted, often outweigh it.", "The gradient at Ir is less sure than the known error says.", "At Zr, Ru and Ga, a coarser mesh of k-points may change the gradient by up to a quarter, or by 0.04 × 10²¹ V/m² where it is small."]}, "run_times": {"this_property": ["r²SCAN single point with electric field gradients (9 atoms, 3,456 k-points): 1.9 min on 4 vCPUs (Intel Xeon).", "r²SCAN single point with electric field gradients on a coarser k-mesh as a check (9 atoms, 1,539 k-points): 83 s on 4 vCPUs (Intel Xeon).", "r²SCAN single point (9 atoms, 735 k-points): 29 s on 4 vCPUs (AMD EPYC).", "Together these used 15 vCPU-minutes."]}}